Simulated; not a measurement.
{"formula": "YTi0.75Fe0.25O3", "space_group": "Pnma", "property": "random alloy", "of": {"alloy": "YTi1-xFexO3", "x": 0.25}, "method": {"name": "r²SCAN+U (U = 1.4 eV on Ti and 2.5 eV on Fe) on a special quasirandom cell of 80 atoms, at 0 K and without the entropy of mixing; the gap is HSE06's without spin–orbit coupling, from that cell's highest filled level to its lowest empty one", "program": "The DFT code, and icet 4.0 for the arrangement", "known_error": "In our tests on 44 magnetic insulators of 3d metals, HSE06 missed the measured gap, mostly an edge of absorption, by 0.7 eV on average, and was usually too wide."}, "notes": ["The gap is that of one small arrangement, whose outermost levels may lie on a few atoms, so it can differ in a larger cell.", "In our tests two codes' mixing energies differed by up to 1.3 meV per atom, which here would be 0.03 eV in the interaction parameter.", "HSE06 can hold up the moments of an open d shell, and open a false gap in a compound that is really a metal, or make a real gap far too wide.", "r²SCAN+U can choose the wrong magnetic order for an end member, or give one to a crystal that really has none.", "The cell holds only 4 Fe atoms, so it is a rough stand-in for a random alloy.", "The distances are means over each shared site's 6 nearest atoms.", "The formation energy is relative to hcp Y (ferromagnetic in r²SCAN, unlike the real metal; the moments lower that metal by about 40 meV per Y atom), Ti's fitted energy, Fe's fitted energy and O₂'s fitted energy."], "caution": "Some of these results are doubtful; see the notes after them.", "values": {"band_gap_eV": 1.77, "mixing_energy_meV_per_atom": -32.5, "interaction_parameter_eV_per_shared_site": -0.868, "formation_energy_eV_per_atom": -3.446, "net_spin_moment_μB_per_atom": 0.0, "mean_sizes_of_spin_moments_in_atomic_spheres_μB": {"Ti": 0.44, "Fe": 3.4}, "density_g_per_cm3": 5.35, "volume_Å3_per_atom": 11.59, "volume_above_vegards_law_percent": 0.5, "mean_nearest_neighbour_distances_Å": {"Ti–O": 2.03, "Fe–O": 2.12}}, "structure": {"cell": {"a": 5.684, "b": 7.671, "c": 5.318}, "sites": [["Y", "4c", 0.073, 0.25, 0.4795], [{"Ti": 0.75, "Fe": 0.25}, "4a", 0, 0, 0], ["O", "4c", 0.4539, 0.25, 0.6217], ["O", "8d", 0.1916, 0.56, 0.6898]], "relaxed_in": "r²SCAN+U", "starting_structure": "one between the relaxed YTiO3 and YFeO3, both begun in the structure of YTiO3, which is a measured one from the Crystallography Open Database"}, "ground_state": {"method": "r²SCAN+U", "program": "dft", "energy_above_hull_meV_per_atom": 89}, "notes_on_the_results": {"notes": ["Among measured and predicted phases the hull is of Y2Ti2O7 (Fd-3m), Y2TiO5 (Pnma) and Fe, and lies 122 meV per atom below the end members in this structure, from which the mixing energy is taken.", "The cell's spins were started in the antiferromagnetic order that was found for YFeO3, with its ions' orbitals filled as in the end members. Another cell, which was started in YTiO3's order, gave a mixing energy of −31.5 meV per atom, at x = 0.25. No other start was tried, so a lower state may exist, and a real alloy's spins may be disordered. The mixing energy is taken from each end member's own lowest state, which for YTiO3 is ferromagnetic.", "A U can give moments to a compound with one d electron that really has none, as it does the metal SrVO₃, and VO₂, whose ions really pair. An end member here has similarly small moments, so the alloy's values may share that doubt.", "The structure is the supercell's average, in YTiO3's symmetry, and the atoms lie up to 0.17 Å from its sites. A learned potential took the relaxation's first steps, and DFT finished it.", "The lowest calculated mixture of competing phases rests on the fitted energy of Fe, with which that metal's compounds are usually off by 0.1 eV for each of its atoms, and seldom by over 0.3. Alloys and other metal-rich compounds of Fe are left out in r²SCAN+U, and one of them might lower the mixture."]}, "run_times": {"this_property": ["r²SCAN+U single point, 13 runs (spin-polarised): from 8 s (20 atoms, 36 k-points) to 36 s (20 atoms, 180 k-points) on 16 vCPUs, summing to 4.3 min.", "r²SCAN+U single point, 18 runs: from 7 s (20 atoms, 24 k-points, spin-polarised, light settings) to 7.1 min (40 atoms, 100 k-points, spin-polarised) on 4 vCPUs, summing to 15 min.", "r²SCAN+U search for the lowest filling of the orbitals, 3 runs (20 atoms, 18 k-points, spin-polarised, light settings): 13 to 69 s each on 4 vCPUs (Intel Xeon), summing to 2.5 min.", "r²SCAN+U relaxation (20 atoms, 90 k-points, spin-polarised, 8 steps): 5 s on one H100 GPU.", "r²SCAN+U single point with band energies, 2 runs (20 atoms, 200 k-points, spin-polarised): 33 s (bands at 15 k-points) and 73 s (bands at 72 k-points) on 4 vCPUs.", "r²SCAN+U single point with band energies (20 atoms, 200 k-points, bands at 10 k-points, spin-polarised): 16 s on 16 vCPUs (Intel Xeon).", "The learned potential PET-OMat, first guess at the structure, which DFT may not use (20 atoms): 8 s on 4 vCPUs (AMD EPYC).", "r²SCAN+U single point, 18 runs: from 14 s (20 atoms, 36 k-points, spin-polarised, light settings) to 84 s (20 atoms, 54 k-points, spin-polarised) on 4 vCPUs (Intel Xeon), summing to 9.4 min.", "r²SCAN+U single point, 15 runs (spin-polarised): from 8 s (20 atoms, 36 k-points, light settings) to 19 min (80 atoms, 48 k-points) on 16 vCPUs, summing to 40 min.", "r²SCAN+U relaxation, 5 runs (spin-polarised): from 8 s (20 atoms, 36 k-points, 5 steps) to 20 min (80 atoms, 3×3×3 k-mesh, 6 steps) on 16 vCPUs (Intel Xeon), summing to 36 min.", "r²SCAN+U single point with band energies, 4 runs (spin-polarised): from 25 s (20 atoms, 180 k-points, bands at 5 k-points) to 25 min (80 atoms, 48 k-points, bands at 122 k-points) on 16 vCPUs (Intel Xeon), summing to 48 min.", "The learned potential PET-OMat, relaxations of the shaken end members, with the choice of their supercell (80 atoms): 41 s on 4 vCPUs (AMD EPYC).", "icet and the learned potential PET-OMat, search for a special quasirandom structure, and its relaxation to start DFT from (80 atoms): 2.5 min on 4 vCPUs (AMD EPYC).", "r²SCAN+U relaxation, unconverged, 3 runs (80 atoms, 3×3×3 k-mesh, spin-polarised): from 35 min to 42 min (both of those: 7 steps) on 16 vCPUs (Intel Xeon), summing to 1.9 h.", "HSE06 single point with band energies (80 atoms, 8 k-points, bands at 3 k-points, spin-polarised): 12 min on 32 vCPUs (Intel Xeon).", "Together these used 74 vCPU-hours and 5 s of an H100.", "Its runs, timed or not, include those on its pure end members."]}}